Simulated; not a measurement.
{"formula": "NaCN2H", "space_group": "Pbcm", "property": "lattice thermal conductivity", "of": {"temperature_K": 600}, "method": {"name": "the phonons' Boltzmann equation with three-phonon, four-phonon and isotope scattering, and wave-like tunnelling between branches, on forces from r²SCAN", "program": "The DFT code, phono3py 4.13 and FourPhonon 1.3, with our own scripts for the force constants", "known_error": "In our tests near 300 K, some in PBEsol, crystals that were too anharmonic for this method or had imaginary modes came out at 0.3 to 4 times the measured value."}, "notes": ["An element's sites are numbered in the order in which the structure lists them.", "Wavevectors q are in the reciprocal axes of the conventional cell.", "The remaining notes are on the crystal's structure and ground state.", "The gap in r²SCAN is typically 20 to 30% too narrow, by our tests."], "caution": "Some of these results are doubtful; see the notes after them.", "structure": {"cell": {"a": 3.461, "b": 10.395, "c": 6.424}, "sites": [["Na", "4c", 0.2326, 0.25, 0], ["C", "4d", 0.1964, 0.5494, 0.25], ["N", "4d", 0.119, 0.4299, 0.25], ["N", "4d", 0.2946, 0.6593, 0.25], ["H", "4d", 0.1712, 0.9133, 0.25]], "relaxed_in": "r²SCAN", "starting_structure": "a measured one from the Crystallography Open Database"}, "values": {"conductivity_W_per_m_K": null}, "ground_state": {"method": "r²SCAN", "program": "dft", "energy_above_hull_meV_per_atom": 41, "magnetic_order": "none"}, "notes_on_the_results": {"notes": ["The conductivity isn't settled, since the calculation gives its phonons a mean width of 65.7% of their frequencies, counting none as over 100%, which is too wide for the method, whose limit is 8%. That width may be the method's error, since the crystal has stiff bonds, with phonons up to 3468 cm⁻¹, and where such bonds swing, as in a molecular ion, this method can overstate four-phonon scattering. Without four-phonon scattering, whose calculated rates are unsure once they are so high, the mean width would be 4.8%. The fitted force constants give no imaginary phonon.", "The solution itself came to 1.64 W/(m K), as a mean over directions. That and the figures below may be far off, and count as no values. In our tests, crystals that were too anharmonic mostly came out at 0.4 to 0.9 times their measured conductivities, but CuI at 4 times. The force constants were fitted to the forces in 70 randomly displaced supercells, with Born charges found by perturbation theory with r²SCAN.", "By direction, the solution came to 2.67 W/(m K) along a, 1.86 along b and 0.38 along c.", "The heat capacity is 2.80 MJ/(m³ K). In displacements as large as classical thermal motion's, the cubic forces are 26% of the harmonic ones. The strongest bonds set that figure, which says little of a loosely held atom. Over all the modes, most of which carry little heat, the phonons' widths are on average 65.7% of their frequencies, and would be 4.8% without four-phonon scattering. Four-phonon collisions make 64% of the scattering of those that carry the heat.", "Half of the heat is carried by phonons below 49 cm⁻¹, and nine tenths below 149, in a spectrum that reaches 3468 and whose widest gap runs from 2238 to 3458. Half is carried by free paths of over 2.5 nm, in modes that hold 0.38% of the heat capacity. Half is carried by phonons that are faster than 2.8 km/s, and half by those that live longer than 0.70 ps. These medians follow whichever modes still carry the heat, so more scattering can raise them. Those figures are of the mean over directions. In the worst one, half of the heat is carried by modes that hold 0.16% of the heat capacity, and the carriers' velocities have a median component that way of 2.2 km/s, and their lifetimes a median of 0.79 ps. In the best, those are 0.20%, 2.1 km/s and 0.79 ps.", "By frequency, 40% of the heat is carried below 40 cm⁻¹, and from there, in steps of 20 cm⁻¹, the shares are 22, 13, 7, 3, 3, 3, 3 and 1%, with 4% above 200. By branch, counted from the lowest at each wavevector, the first 6 carry 23, 30, 25, 4, 2 and 1%, and the other 54 together 16%.", "These are the 8 modes with the largest shares of the heat on this mesh of 455 wavevectors, each with its number of equivalent wavevectors, its frequency, speed and lifetime, and their joint share: branch 3 at q = (0, 0, 1/7), ×2, 38 cm⁻¹, 5.0 km/s, 3.2 ps, 6.5%; branch 3 at q = (1/13, 0, 0), ×2, 36 cm⁻¹, 4.8 km/s, 3.0 ps, 5.5%; branch 2 at q = (1/13, 1/5, 0), ×4, 32 cm⁻¹, 3.2 km/s, 2.3 ps, 3.0%; branch 2 at q = (1/13, 0, 0), ×2, 21 cm⁻¹, 2.8 km/s, 4.3 ps, 2.7%; branch 3 at q = (1/13, 1/5, 0), ×4, 55 cm⁻¹, 5.3 km/s, 0.73 ps, 2.7%; branch 2 at q = (1/13, 0, 1/7), ×4, 33 cm⁻¹, 3.0 km/s, 2.2 ps, 2.6%; branch 2 at q = (0, 1/5, 1/7), ×4, 33 cm⁻¹, 3.3 km/s, 1.8 ps, 2.4%; branch 1 at q = (1/13, 1/5, 1/7), ×8, 37 cm⁻¹, 2.9 km/s, 1.2 ps, 2.4%. The modes nearest Γ also stand for the longer waves that the mesh misses, so their shares, and those of the lowest frequencies, depend on the mesh. The four-phonon rates are sampled at random, so the lifetime and share of a mode that is scattered mostly that way can be far off.", "It would be 61% higher without four-phonon scattering, the same with one isotope of each element, and the same by relaxation times. Tunnelling between modes gives 88% of it, or 1.4 W/(m K), which is left out of the shares of the heat above. Our own correction for the longest sound waves, which phono3py's mesh samples poorly, gives 2% of the conductivity. In grains of 100 nm, whose walls scatter every phonon, it is 1.63 W/(m K), or 99% as much. That includes 1.4 W/(m K) of tunnelling, which was calculated again with the walls' scattering added to the modes' widths. Of the heat in those grains, tunnelling aside, half is carried below 50 cm⁻¹ and nine tenths below 153, and the lowest three branches carry 76%. With tunnelling, the conductivity within such a grain is 2.66 W/(m K) along a, 1.86 along b and 0.37 along c. Tunnelling isn't calculated again for the mean values without four-phonon scattering and with one isotope of each element, but is held at 1.4 W/(m K).", "By the fitted force constants, the lowest optical mode at Γ is 67 cm⁻¹, moving the atoms mostly along c, with 50% of its kinetic energy on Na and 43% on N (26% on N1 and 18% on N2); and the lowest mode of the waves that double the cell, at q = (0, 1/2, 0), is 41 cm⁻¹, moving the atoms mostly along c, with 45% of its kinetic energy on N (24% on N2 and 21% on N1), 39% on Na and 13% on C. A mode can be low because its atoms are heavy, so these shares needn't show which atom is held most loosely.", "At 600 K its phonons are strongly damped. Heat then also shifts their frequencies, which is left out, and can change the value by a third or more. The widths and the four-phonon share may be too high, and the conductivity too low, since the crystal has stiff bonds, with phonons up to 3468 cm⁻¹, and where such bonds swing, as in a molecular ion, this method can overstate four-phonon scattering. Hydrogen's zero-point motion is large, and its effect on the force constants is left out. In our test, r²SCAN gave LiH 1.5 times its measured conductivity, and NaH 3 times a pressed pellet's.", "A separate calculation of its harmonic spectrum, by frozen waves, found no imaginary mode at its own wavevectors."]}, "run_times": {"this_property": ["Drawing of randomly displaced supercells: 2 s on 4 vCPUs (AMD EPYC).", "r²SCAN single point, 58 runs: from 4 s (80 atoms, 4 k-points) to 17 s (100 atoms, 8 k-points) on 16 vCPUs, summing to 7.7 min.", "r²SCAN single point, 16 runs: from 14 s (60 atoms, 4 k-points) to 18 s (100 atoms, 2 k-points) on 4 vCPUs (AMD EPYC), summing to 4.3 min.", "r²SCAN DFPT permittivity and Born charges with their ground state (20 atoms, 48 k-points, further k-points of its own for the field's response): 19 s on 4 vCPUs (Intel Xeon 6975P-C).", "phono3py and FourPhonon, phonon Boltzmann transport with three-phonon scattering and randomly sampled four-phonon processes, after a fit of force constants to given forces (20 atoms, 455 three-phonon q-points): 3.7 min on 16 vCPUs (AMD EPYC).", "Together these used 3.3 vCPU-hours."]}}